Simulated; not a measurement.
{"material": "amorphous In₆₁Sn₃₉ oxide", "family": "amorphous oxide semiconductors", "design": {"base": "In", "second": "Sn", "second_percent": 39, "third": null, "third_percent": 0, "fourth": null, "fourth_percent": 0}, "nominal_atomic_percent": {"In": 22.63, "O": 62.89, "Sn": 14.47}, "method": "One cell of this glass, which learned potentials quenched from the melt and DFT then relaxed. One cell's values scatter about the glass's. Springs kept the hot anions from pairing. So fast a quench leaves more disorder than a real glass has, and the composition may really crystallise or unmix. VASP then calculated the cells in r²SCAN+rVV10 at one k-point, without spin. A cell counts as relaxed if no force is over 0.15 eV/Å. A learned potential proposes how the ions follow a strain or a field, and directions in which it slides are pinned. That can leave one cell's modulus a fifth too high. The moduli are Voigt's averages, an upper bound. Neighbours are counted within 1.32 times the cation's usual distance to its three nearest anions, and their means are over the cations. The mean bond length averages each kind of bond's median. The formation energy is from the elements' crystals and molecules, whose runs had their own cutoff and k-meshes, with no correction. The electrons' responses are plain r²SCAN's. ε∞ is from our DFT code, by perturbation theory on a 3×3×3 mesh, with the cells as VASP had relaxed them. The ions' part of κ is VASP's, with Born charges from a finite field at one k-point. The spectrum is VASP's, of independent electrons on a 3×3×3 mesh, with the empty bands raised by HSE06's shift. Tauc's line is fitted where α is 30,000 to 200,000 per cm, and no gap is given where it ends well below the cells' lowest transitions. The index is at 633 nm, from our DFT code's ε∞, with that spectrum's dispersion.", "check_against_measurements": {"summary": "Against measurements on dense films and bulk glasses of oxides and oxynitrides, this method's mean error, and its root-mean-square error in a change, were: density 1% low and 5% (45 cases); Young's modulus 18% low and 21% (29 cases); index 1% high and 3% (34 cases); dielectric constant κ 3% low and 37% (76 cases); Tauc gap 13% low and 23% (31 cases, and 1 with no value). Over amorphous materials of all sorts, they were 1% high and 2% for 50 bond lengths, and 1% high and 13% for 53 coordination numbers. No formation energy or thermal conductivity was compared. Those cases had ε∞ from VASP's finite field at one k-point, so the index and κ with our DFT code's ε∞ haven't been compared with measurements.", "properties": {"density": {"bar": "met", "least_change_taken_as_resolved": "12%"}, "Young's modulus": {"bar": "missed, with an error in a change of 21% (23% among films), against a bar of 11% and 64% for predicting no change", "least_change_taken_as_resolved": "26%"}, "refractive index": {"bar": "missed, with an error in a change of 4.1% among films, against a bar of 3.5% and 19% for predicting no change", "least_change_taken_as_resolved": "7%"}, "dielectric constant κ": {"bar": "missed, with an error in a change of 37% (45% among films), against a bar of 15% and 90% for predicting no change", "least_change_taken_as_resolved": "57%"}, "mean bond length": {"bar": "missed, with an error in a change of 2.7% among films, against a bar of 2% and 22% for predicting no change", "least_change_taken_as_resolved": "4%"}, "mean coordination number": {"bar": "missed, with an error in a change of 13% (15% among films), against a bar of 10% and 69% for predicting no change", "least_change_taken_as_resolved": "17%"}}}, "atoms_in_the_cell": {"In": 22, "O": 61, "Sn": 14}, "density_g_per_cm3": 7.041, "youngs_modulus_gpa": 130.75, "mean_coordination": 6.111, "mean_bond_length_angstrom": 2.145, "formation_energy_ev_per_atom": -1.812, "static_dielectric_constant": 17.955, "refractive_index": 2.194, "bulk_modulus_gpa": 128.423, "shear_modulus_gpa": 49.143, "electronic_dielectric_constant": 4.532, "hse06_gap_between_levels_at_gamma_ev": 2.225, "failures": [], "structure_from_the_learned_potential": {"cubic_cell_side_angstrom": 10.688, "positions_angstrom": {"In": [[2.887, 10.02, 4.825], [8.86, 9.31, 9.765], [3.297, 2.563, 0.115], [8.133, 3.742, 10.306], [0.714, 6.921, 9.452], [9.23, 4.502, 7.4], [2.967, 3.902, 4.526], [3.262, 1.348, 7.562], [6.994, 9.305, 3.484], [8.156, 1.449, 7.267], [10.182, 9.531, 4.05], [9.225, 6.611, 1.65], [5.606, 3.693, 8.11], [3.372, 6.977, 7.167], [9.557, 3.974, 4.177], [5.383, 1.58, 4.882], [8.98, 7.441, 6.178], [1.113, 6.592, 4.665], [1.963, 4.298, 7.967], [0.885, 1.367, 2.456], [4.092, 10.376, 1.983], [3.375, 9.473, 9.489]], "O": [[10.34, 8.084, 0.213], [9.67, 2.044, 3.329], [7.318, 4.9, 8.77], [4.743, 8.313, 8.084], [6.697, 2.316, 9.257], [6.866, 0.452, 5.97], [5.267, 9.402, 0.328], [4.377, 10.603, 6.163], [1.789, 0.109, 6.612], [7.027, 8.154, 6.901], [7.535, 4.457, 3.743], [7.77, 5.755, 6.504], [0.298, 8.369, 5.67], [9.375, 2.877, 6.038], [9.298, 2.683, 8.727], [10.448, 10.566, 9.102], [5.234, 6.475, 9.912], [7.363, 2.866, 1.341], [4.616, 6.888, 1.709], [1.403, 3.432, 9.96], [4.783, 0.213, 8.688], [10.065, 5.706, 5.362], [2.332, 0.864, 9.491], [2.613, 8.761, 2.938], [5.056, 3.688, 3.835], [9.762, 8.151, 8.092], [1.563, 5.862, 0.655], [10.054, 10.377, 2.12], [3.739, 3.175, 8.742], [2.379, 5.333, 6.17], [1.051, 3.089, 4.554], [3.035, 7.917, 5.33], [3.764, 0.907, 3.646], [1.003, 0.287, 4.255], [4.803, 1.3, 0.763], [7.922, 0.133, 0.367], [0.175, 5.431, 8.135], [9.806, 0.215, 6.402], [1.883, 8.441, 8.226], [5.656, 6.473, 4.3], [0.089, 7.746, 2.902], [6.951, 0.641, 3.106], [7.493, 7.728, 9.75], [3.794, 2.631, 5.99], [10.329, 5.031, 2.589], [1.12, 2.408, 7.534], [1.999, 3.005, 1.836], [4.454, 4.281, 0.839], [7.725, 8.168, 1.856], [6.524, 3.153, 6.29], [10.191, 2.18, 0.654], [5.012, 9.089, 3.49], [2.659, 5.755, 3.497], [2.744, 5.995, 8.976], [5.167, 5.593, 7.086], [2.007, 10.656, 1.285], [8.464, 8.68, 4.636], [7.159, 5.653, 1.165], [2.556, 8.12, 0.146], [9.667, 5.131, 0.041], [7.379, 10.448, 8.559]], "Sn": [[3.998, 7.3, 3.595], [0.424, 1.645, 5.771], [0.374, 1.744, 9.439], [0.525, 4.174, 0.994], [1.145, 8.823, 1.484], [3.501, 6.058, 0.211], [8.507, 1.218, 1.95], [6.255, 7.519, 0.654], [6.326, 4.93, 5.299], [6.118, 4.266, 2.177], [6.464, 6.753, 8.248], [5.911, 9.804, 7.195], [0.397, 9.536, 7.386], [6.173, 0.571, 10.155]]}}, "structure_relaxed_by_dft": {"cubic_cell_side_angstrom": 10.679, "positions_angstrom": {"In": [[2.879, 10.011, 4.818], [8.862, 9.314, 9.765], [3.294, 2.575, 0.1], [8.136, 3.746, 10.302], [0.678, 6.875, 9.436], [9.21, 4.48, 7.391], [2.957, 3.887, 4.484], [3.262, 1.344, 7.543], [6.967, 9.285, 3.564], [8.156, 1.427, 7.245], [10.191, 9.499, 4.035], [9.208, 6.613, 1.657], [5.601, 3.695, 8.095], [3.367, 6.974, 7.168], [9.531, 3.98, 4.178], [5.382, 1.578, 4.869], [8.984, 7.414, 6.187], [1.123, 6.574, 4.658], [1.972, 4.283, 7.926], [0.883, 1.357, 2.429], [4.098, 10.394, 1.979], [3.373, 9.468, 9.486]], "O": [[10.342, 8.08, 0.214], [9.655, 2.05, 3.335], [7.309, 4.908, 8.77], [4.737, 8.315, 8.084], [6.683, 2.331, 9.261], [6.873, 0.423, 5.94], [5.264, 9.407, 0.323], [4.385, 10.581, 6.139], [1.794, 0.099, 6.603], [7.018, 8.135, 6.885], [7.515, 4.482, 3.734], [7.764, 5.732, 6.482], [0.315, 8.356, 5.666], [9.355, 2.855, 6.028], [9.288, 2.672, 8.728], [10.442, 10.56, 9.083], [5.222, 6.493, 9.908], [7.357, 2.856, 1.349], [4.628, 6.863, 1.732], [1.406, 3.446, 9.946], [4.782, 0.225, 8.669], [10.059, 5.704, 5.34], [2.333, 0.861, 9.484], [2.593, 8.737, 2.959], [5.041, 3.712, 3.823], [9.756, 8.132, 8.094], [1.561, 5.873, 0.672], [10.018, 10.374, 2.122], [3.738, 3.166, 8.718], [2.393, 5.326, 6.142], [1.041, 3.099, 4.554], [3.049, 7.917, 5.342], [3.747, 0.924, 3.64], [0.998, 0.294, 4.24], [4.801, 1.318, 0.759], [7.914, 0.147, 0.367], [0.177, 5.411, 8.088], [9.8, 0.199, 6.397], [1.879, 8.428, 8.243], [5.666, 6.541, 4.358], [0.094, 7.723, 2.894], [6.916, 0.638, 3.131], [7.488, 7.738, 9.752], [3.784, 2.626, 5.968], [10.311, 5.025, 2.586], [1.107, 2.397, 7.518], [2.01, 3.011, 1.849], [4.445, 4.281, 0.83], [7.705, 8.165, 1.9], [6.507, 3.143, 6.27], [10.198, 2.188, 0.658], [4.99, 9.097, 3.476], [2.669, 5.754, 3.479], [2.736, 5.974, 8.966], [5.157, 5.595, 7.082], [2.007, 10.622, 1.276], [8.479, 8.646, 4.639], [7.161, 5.648, 1.157], [2.604, 8.1, 0.166], [9.674, 5.154, 0.027], [7.374, 10.441, 8.544]], "Sn": [[3.999, 7.299, 3.608], [0.414, 1.638, 5.751], [0.378, 1.747, 9.431], [0.528, 4.177, 1.0], [1.171, 8.775, 1.48], [3.498, 6.068, 0.212], [8.483, 1.201, 1.978], [6.252, 7.529, 0.67], [6.301, 4.94, 5.291], [6.108, 4.261, 2.158], [6.451, 6.756, 8.254], [5.908, 9.79, 7.185], [0.405, 9.515, 7.381], [6.168, 0.583, 10.143]]}}, "run_times": ["r²SCAN response to a field in our DFT code, 4 runs (97 atoms): 27 to 28 s each on one H100."]}